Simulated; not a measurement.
{"formula": "Sr2RhO3", "space_group": "Immm", "property": "band gap", "method": {"name": "HSE06, without phonons or spin–orbit coupling", "program": "dft", "known_error": "In our one test on a magnet of a 4d or 5d metal HSE06's gap was about 2 eV wider than the measured one, and in 44 magnetic insulators of 3d metals it missed by 0.7 eV on average."}, "notes": ["Whether the gap is direct is judged in the zone of the magnetic cell, which is 4 times as large as the crystal's primitive cell and folds its bands.", "An atomic sphere holds only a third to three quarters of a 4d or 5d ion's spin.", "The remaining notes are on the crystal's structure and ground state.", "r²SCAN can choose the wrong magnetic order, or give one to a crystal that really has none."], "caution": "Some of these results are doubtful; see the notes after them.", "structure": {"cell": {"a": 3.61, "b": 3.837, "c": 12.987}, "sites": [["Sr", "4i", 0, 0, 0.3511], ["Rh", "2a", 0, 0, 0], ["O", "2d", 0.5, 0, 0.5], ["O", "4i", 0, 0, 0.1609]], "relaxed_in": "r²SCAN", "starting_structure": "a calculated one from the Alexandria database"}, "values": {"band_gap_eV": 1.41, "gap_type": "direct", "least_direct_gap_eV": 1.41, "sizes_of_the_largest_moments_within_atomic_spheres_μB": {"Rh": 0.54, "O": 0.24}}, "ground_state": {"method": "r²SCAN", "program": "dft", "energy_above_hull_meV_per_atom": 14, "band_gap_eV": 0.21, "magnetic_order": "antiferromagnetic"}, "notes_on_the_results": {"notes": ["HSE06's state is the lower of two that were found with the d or f orbitals filled differently, by 13 meV per atom.", "HSE06 can hold up moments and open a false gap in a compound of a 4d or 5d metal that is really a metal, as many ruthenates and molybdates are.", "The remaining notes are on the crystal's structure and ground state.", "In its magnetic order, a distortion shifts atoms by up to 0.02 Å, which is averaged out in the structure that is given.", "The ground state leaves out spin–orbit coupling, which is strong on Rh, and can change or remove the moments, and with them the order and any gap."]}, "run_times": {"this_property": ["HSE06 single point with band energies (24 atoms, 24 k-points, bands at 8 k-points, spin-polarised): 89 s on 16 vCPUs (AMD EPYC).", "PBEsol+U single point, 2 runs (24 atoms, 12 k-points, spin-polarised): 16 to 18 s each on 4 vCPUs (AMD EPYC).", "PBEsol+U search for the lowest filling of the orbitals (24 atoms, 12 k-points, spin-polarised, light settings): 8.3 min on 4 vCPUs (AMD EPYC).", "HSE06 single point with band energies, 2 runs (24 atoms, 24 k-points, spin-polarised): 8.1 min (bands at 7 k-points) and 9.6 min (bands at 8 k-points) on 16 vCPUs (AMD EPYC).", "Together these used 5.7 vCPU-hours."]}}